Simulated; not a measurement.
{"formula": "Ag4Zn4Al", "space_group": "I4/mmm", "property": "Bader charges", "method": {"name": "r²SCAN, with Bader's analysis of the density", "program": "our DFT code", "known_error": "In our tests on over 100 crystals, our DFT code's and VASP's mean charges of an element differed by 0.01 e in the median, and by about 0.3 e at most, in perchlorates, where our DFT code's match a calculation with all the electrons."}, "notes": ["A Bader charge is not an oxidation state: in a salt it's usually smaller, and in an alloy it also counts how the atoms share the space.", "Our own script averages the atoms' charges, and gives any maximum of the density on a bond between two like atoms of a non-metal or metalloid to those atoms.", "Electrons between the atoms, as in an electride, count as an atom's unless the density has a maximum there."], "structure": {"cell": {"a": 8.653, "c": 3.729}, "sites": [["Ag", "8h", 0.3355, 0.3355, 0], ["Zn", "8i", 0.3407, 0, 0], ["Al", "2a", 0, 0, 0]], "relaxed_in": "r²SCAN", "starting_structure": "a calculated one from the Alexandria database"}, "values": {"mean_charges_e": {"Ag": -0.43, "Zn": 0.14, "Al": 1.19}, "mean_basin_volumes_Å3": {"Ag": 18.3, "Zn": 14.0, "Al": 10.5}}, "ground_state": {"method": "r²SCAN", "program": "our DFT code", "energy_above_hull_meV_per_atom": 34, "magnetic_order": "none"}, "run_times": {"this_property": ["Our DFT code, r²SCAN single point with Bader charges (9 atoms, 648 k-points): 26 s on 4 vCPUs (AMD EPYC)."]}}